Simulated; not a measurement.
{"series": "Monolayers with Be on the site of a cation", "what_changes": "the host", "about": "These values are gathered from the members' own records, and the series may have further members that aren't given here. A pair of members is compared in the methods that have both. The methods disagree on it if two put it in opposite orders, each by more than any stated margin, and it's otherwise too close to tell if one is within that margin. Signs are counted likewise. A percentage is null where the mean size is within the margin. Agreement between methods doesn't show that they're right.", "quantities": [{"quantity": "the neutral defect's formation energy, with every element from its own phase, in eV", "methods_and_checks": ["Plane-wave DFT, of single defects or pairs in free-standing monolayers, in cells of 72 to 252 sites at Γ, with no spin–orbit coupling. Each charge's lowest shape and spin was searched for, and charged cells are corrected to a lone defect. HSE06, r²SCAN+rVV10 and rev-vdW-DF2 are relaxed on their own lattices. The screened hybrid, whose exact exchange follows the sheet's screening, is a single point on HSE06's structure. X_Y is X on a site of Y, v a vacancy, ad an adatom and i an interstitial. The levels missed their lab check, by about 15% of the gap against 12 that were measured on substrates, and ordered those no better than chance. HSE06's type of doping was right in 24 of 26 cases. No formation energy was checked against a measurement."], "members": [{"member": "Be_Mo in MoS₂", "HSE06": 5.15, "r²SCAN+rVV10": 4.74, "rev-vdW-DF2": 4.65}, {"member": "Be_W in WS₂", "HSE06": 4.84, "r²SCAN+rVV10": 4.44, "rev-vdW-DF2": 4.34}, {"member": "Be_W in WSe₂", "HSE06": 4.02, "r²SCAN+rVV10": 3.66, "rev-vdW-DF2": 3.61}, {"member": "Be_Mo in MoSe₂", "HSE06": 4.42, "r²SCAN+rVV10": 4.1, "rev-vdW-DF2": 4.02}, {"member": "Be_Mo in MoTe₂", "HSE06": 3.19, "r²SCAN+rVV10": 3.13, "rev-vdW-DF2": 3.08}, {"member": "Be_B in h-BN", "note": "The defect bends or strains the whole cell, so its energies depend on the cell's size, and a substrate would change them.", "HSE06": 3.97, "r²SCAN+rVV10": 3.53, "rev-vdW-DF2": 3.23}, {"member": "Be_In in InSe", "HSE06": 0.97, "r²SCAN+rVV10": 0.95, "rev-vdW-DF2": 0.73}, {"member": "Be_Sn in SnS₂", "HSE06": 0.94, "r²SCAN+rVV10": 1.21, "rev-vdW-DF2": 0.71}, {"member": "Be_Sn in SnSe₂", "note": "In rev-vdW-DF2 a carrier spreads over the cell, unlike in HSE06. At the charge 0, r²SCAN+rVV10 has another shape or spin than HSE06, and rev-vdW-DF2 starts from that.", "HSE06": 0.8, "r²SCAN+rVV10": 1.06, "rev-vdW-DF2": 0.23}, {"member": "Be_Ga in GaSe", "HSE06": 0.98, "r²SCAN+rVV10": 0.88, "rev-vdW-DF2": 0.77}, {"member": "Be_Ga in GaS", "HSE06": 0.75, "r²SCAN+rVV10": 0.67, "rev-vdW-DF2": 0.56}], "agreement": {"margin": 0.1, "all methods": {"on_each_member's_sign": {"agree": 11, "disagree": 0}, "on_each_pair's_order": {"agree": 48, "disagree": 3, "too_close_to_tell": 4}}, "r²SCAN+rVV10 against HSE06": {"on_each_member's_sign": {"agree": 11, "disagree": 0}, "on_each_pair's_order": {"agree": 48, "disagree": 2, "too_close_to_tell": 5}, "mean_difference": -0.151, "mean_absolute_difference_as_percent_of_the_mean_size": 9.1, "mean_absolute_difference_in_changes_between_members_as_percent_of_their_mean_size": 14.2}, "rev-vdW-DF2 against HSE06": {"on_each_member's_sign": {"agree": 11, "disagree": 0}, "on_each_pair's_order": {"agree": 50, "disagree": 0, "too_close_to_tell": 5}, "mean_difference": -0.373, "mean_absolute_difference_as_percent_of_the_mean_size": 13.7, "mean_absolute_difference_in_changes_between_members_as_percent_of_their_mean_size": 10.8}}}, {"quantity": "the (+1/0) level, in eV above the middle of each method's own gap", "methods_and_checks": ["Plane-wave DFT, of single defects or pairs in free-standing monolayers, in cells of 72 to 252 sites at Γ, with no spin–orbit coupling. Each charge's lowest shape and spin was searched for, and charged cells are corrected to a lone defect. HSE06, r²SCAN+rVV10 and rev-vdW-DF2 are relaxed on their own lattices. The screened hybrid, whose exact exchange follows the sheet's screening, is a single point on HSE06's structure. X_Y is X on a site of Y, v a vacancy, ad an adatom and i an interstitial. The levels missed their lab check, by about 15% of the gap against 12 that were measured on substrates, and ordered those no better than chance. HSE06's type of doping was right in 24 of 26 cases. No formation energy was checked against a measurement."], "members": [{"member": "Be_Mo in MoS₂", "note": "HSE06's gap is 2.22 eV.", "HSE06": -0.91, "screened hybrid": -0.86, "r²SCAN+rVV10": -0.83, "rev-vdW-DF2": -0.79}, {"member": "Be_W in WS₂", "note": "HSE06's gap is 2.36 eV.", "HSE06": -0.96, "screened hybrid": -0.91, "r²SCAN+rVV10": -0.86, "rev-vdW-DF2": -0.87}, {"member": "Be_W in WSe₂", "note": "HSE06's gap is 2.08 eV.", "HSE06": -0.94, "screened hybrid": -0.91, "r²SCAN+rVV10": -0.87, "rev-vdW-DF2": -0.83}, {"member": "Be_Mo in MoSe₂", "note": "HSE06's gap is 1.98 eV.", "HSE06": -0.93, "screened hybrid": -0.88, "r²SCAN+rVV10": -0.84, "rev-vdW-DF2": -0.78}, {"member": "Be_Mo in MoTe₂", "note": "HSE06's gap is 1.57 eV.", "HSE06": -0.66, "screened hybrid": -0.61, "r²SCAN+rVV10": -0.59, "rev-vdW-DF2": -0.57}, {"member": "Be_B in h-BN", "note": "HSE06's gap is 5.67 eV. The defect overlaps its images, so this value depends on the cell's size. In r²SCAN+rVV10 it moves by -0.16 eV from Γ to the zone's boundary.", "HSE06": -3.26, "screened hybrid": -3.49, "r²SCAN+rVV10": -3.05, "rev-vdW-DF2": -2.66}, {"member": "Be_In in InSe", "note": "HSE06's gap is 2.27 eV.", "HSE06": -0.16, "screened hybrid": -0.26, "r²SCAN+rVV10": -0.33, "rev-vdW-DF2": -0.17}, {"member": "Be_Sn in SnS₂", "note": "HSE06's gap is 2.52 eV. At the charge +1 the same atoms were 0.4 eV lower as another defect, in HSE06, which isn't counted."}, {"member": "Be_Sn in SnSe₂", "note": "HSE06's gap is 1.52 eV. A carrier spreads over the cell at one of the two charges, so this value depends on the cell's size. In r²SCAN+rVV10 it moves by +0.01 eV from Γ to the zone's boundary. At the charge 0, r²SCAN+rVV10 has another shape or spin than HSE06, and rev-vdW-DF2 starts from that.", "HSE06": 0.21, "screened hybrid": 0.12, "r²SCAN+rVV10": 0.2, "rev-vdW-DF2": -0.04}, {"member": "Be_Ga in GaSe", "note": "HSE06's gap is 2.85 eV. At the charge +1, r²SCAN+rVV10 has another shape or spin than HSE06, and rev-vdW-DF2 starts from that.", "HSE06": -0.74, "screened hybrid": -0.86, "r²SCAN+rVV10": -1.02, "rev-vdW-DF2": -0.73}, {"member": "Be_Ga in GaS", "note": "HSE06's gap is 3.24 eV.", "HSE06": -0.58, "screened hybrid": -0.7, "r²SCAN+rVV10": -0.84, "rev-vdW-DF2": -0.76}]}, {"quantity": "the (0/-1) level, in eV above the middle of each method's own gap", "methods_and_checks": ["Plane-wave DFT, of single defects or pairs in free-standing monolayers, in cells of 72 to 252 sites at Γ, with no spin–orbit coupling. Each charge's lowest shape and spin was searched for, and charged cells are corrected to a lone defect. HSE06, r²SCAN+rVV10 and rev-vdW-DF2 are relaxed on their own lattices. The screened hybrid, whose exact exchange follows the sheet's screening, is a single point on HSE06's structure. X_Y is X on a site of Y, v a vacancy, ad an adatom and i an interstitial. The levels missed their lab check, by about 15% of the gap against 12 that were measured on substrates, and ordered those no better than chance. HSE06's type of doping was right in 24 of 26 cases. No formation energy was checked against a measurement."], "members": [{"member": "Be_Mo in MoS₂", "note": "HSE06's gap is 2.22 eV.", "HSE06": 0.15, "screened hybrid": 0.17, "r²SCAN+rVV10": 0.17, "rev-vdW-DF2": 0.21}, {"member": "Be_W in WS₂", "note": "HSE06's gap is 2.36 eV. At the charge -1, r²SCAN+rVV10 has another shape or spin than HSE06, and rev-vdW-DF2 starts from that.", "HSE06": 0.14, "screened hybrid": 0.16, "r²SCAN+rVV10": 0.16, "rev-vdW-DF2": 0.1}, {"member": "Be_W in WSe₂", "note": "HSE06's gap is 2.08 eV.", "HSE06": 0.03, "screened hybrid": 0.05, "r²SCAN+rVV10": 0.07, "rev-vdW-DF2": 0.1}, {"member": "Be_Mo in MoSe₂", "note": "HSE06's gap is 1.98 eV.", "HSE06": 0.02, "screened hybrid": 0.05, "r²SCAN+rVV10": 0.07, "rev-vdW-DF2": 0.1}, {"member": "Be_Mo in MoTe₂", "note": "HSE06's gap is 1.57 eV. At the charge -1, r²SCAN+rVV10 has another shape or spin than HSE06, and rev-vdW-DF2 starts from that.", "HSE06": 0.08, "screened hybrid": 0.13, "r²SCAN+rVV10": 0.1, "rev-vdW-DF2": 0.12}, {"member": "Be_B in h-BN", "note": "HSE06's gap is 5.67 eV.", "HSE06": -1.56, "screened hybrid": -1.47, "r²SCAN+rVV10": -1.53, "rev-vdW-DF2": -1.16}, {"member": "Be_In in InSe", "note": "HSE06's gap is 2.27 eV.", "HSE06": 0.06, "screened hybrid": 0.09, "r²SCAN+rVV10": 0.0, "rev-vdW-DF2": 0.12}, {"member": "Be_Sn in SnS₂", "note": "HSE06's gap is 2.52 eV. In HSE06 the charge -1 is never the lowest (negative U).", "HSE06": 1.28, "screened hybrid": 1.12, "r²SCAN+rVV10": 1.03, "rev-vdW-DF2": 1.28}, {"member": "Be_Sn in SnSe₂", "note": "HSE06's gap is 1.52 eV. In rev-vdW-DF2 a carrier spreads over the cell, unlike in HSE06. At the charge 0, r²SCAN+rVV10 has another shape or spin than HSE06, and rev-vdW-DF2 starts from that. At the charge -1 the carrier is lower when spread over the cell in HSE06 and r²SCAN+rVV10, where a higher state that holds it is counted. In HSE06 the charge -1 is never the lowest (negative U).", "HSE06": 1.21, "screened hybrid": 1.07, "r²SCAN+rVV10": 0.93, "rev-vdW-DF2": 1.46}, {"member": "Be_Ga in GaSe", "note": "HSE06's gap is 2.85 eV.", "HSE06": -0.3, "screened hybrid": -0.27, "rev-vdW-DF2": -0.15}, {"member": "Be_Ga in GaS", "note": "HSE06's gap is 3.24 eV.", "HSE06": -0.18, "screened hybrid": -0.15, "r²SCAN+rVV10": -0.24, "rev-vdW-DF2": -0.24}]}]}